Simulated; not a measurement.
{"formula": "Zn2Si2SbAs3", "space_group": "C2", "property": "point defect", "of": {"defect": "As vacancy", "site": ["As", "4c", 0.2499, 0.2658, 0.7359]}, "method": {"name": "HSE06 supercell at one k-point, with the atoms held where r²SCAN left them after a search in PBEsol, and corrected for its size", "program": "VASP 6.6.1, with our DFT code for the band gap and the permittivities, and pydefect 0.10.1 for the correction", "known_error": "Seven anion vacancies' levels were 0.5 eV from measured ones on average."}, "caution": "Some of these results are doubtful; see the notes after them.", "values": {"host_band_gap_eV": 1.38, "stable_charges": [1, -1, -2], "further_charges_may_be_stable": true, "transition_levels": [{"charges": "+1/-1", "above_valence_band_eV": 0.51, "below_conduction_band_eV": 0.87}, {"charges": "-1/-2", "above_valence_band_eV": 1.12, "below_conduction_band_eV": 0.26}]}, "structure": {"cell": {"a": 12.498, "b": 5.71, "c": 5.738, "beta": 116.67}, "sites": [["Zn", "4c", 0.1306, 0, 0.8673], ["Si", "4c", 0.1291, 0.5255, 0.3906], ["Sb", "2a", 0, 0.2702, 0], ["As", "2b", 0, 0.755, 0.5], ["As", "4c", 0.2499, 0.2658, 0.7359]], "relaxed_in": "r²SCAN", "starting_structure": "a calculated one, made by putting other elements into a structure from the Materials Project or the Crystallography Open Database and relaxing it with the learned potential PET-OMat"}, "ground_state": {"method": "r²SCAN", "program": "our DFT code", "energy_above_hull_meV_per_atom": 32, "magnetic_order": "none"}, "notes_on_the_results": {"notes": ["Charges from +3 to −3 were calculated, in a supercell of 48 atoms whose images lie 10.6 Å apart. There, at one mean-value k-point, away from Γ, VASP relaxed 21 defect structures with PBEsol, and then, with r²SCAN, the best at each charge that the defect held. A relaxation stops, often at its first step in the second functional, once it is predicted to gain under 4 meV more in the first or 8 meV in the second, and that gain is counted. One that runs out of steps may have up to 50 meV left. The size correction (after Kumagai and Oba) uses a static permittivity of 13.1 to 13.9 by axis. Of two sites it is on the one that is lowest at a charge of +3, by 0.00 eV in PBEsol. Its other charges were started only there, and on another site its levels may differ.", "VASP then ran HSE06 on five of the defect's structures and on the perfect cell, with the atoms held. Those are the states that were stable in r²SCAN or might become so, and the hybrid hasn't tested any other charge. The valence-band top is the perfect cell's highest level, moved by r²SCAN's step from its k-point to the true top, and the gap of 1.4 eV is HSE06's by our DFT code. These values leave out spin–orbit coupling, which narrows the ground state's gap by 0.09 eV.", "As the Fermi level rises through the gap, the defect's charge seems to go from +1 to −1, then −2. (+1/−1) lies 0.51 eV above the valence-band top and 0.87 eV below the conduction-band bottom. It takes more than one electron at once (negative U), and there the charge 0 lies 0.27 eV higher. (−1/−2) lies 1.12 eV above the valence-band top and 0.26 eV below the conduction-band bottom.", "Counting from the valence-band top, the study from r²SCAN's energies, in the same gap, has (+1/−1) at 0.43 eV; (−1/−2) at 1.04 eV.", "At a charge of +1, its 2 nearest Si (at first 2.39 Å away) move about 0.2 Å inwards, and its 2 nearest Zn (at first 2.48 Å away) move about 0.45 Å outwards. At a charge of −1, one Zn atom nearby moves 2.5 Å, into the empty site, and then has 2 Si at 2.36 to 2.41 Å and 1 Zn at 2.69 Å. At a charge of −2, with one unpaired electron and 53% of the atoms' spin on two Zn and one Sb, one Zn atom nearby moves 2.6 Å, into the empty site, and then has 2 Si at 2.36 Å and 1 Zn at 2.48 Å.", "That near the conduction-band bottom, and at so high a charge, (−1/−2) may not lie in the gap at all, given the error of the correction for the cell's size.", "At a charge of −1 and −2 it has in effect become Zn on As's site beside a vacancy of Zn. No barrier to that change was calculated, so a plain vacancy may persist, with other levels. Only the nearest neighbours are listed, so longer bonds may be left out.", "The study in r²SCAN has these doubts, which the hybrid hasn't tested. A separate search, for the crystal's doping limits, found this defect lower, with a formation energy at the valence-band top of 2.47 eV at a charge of −1, though perhaps on another site. So a stable charge or a level may be missing or wrong here.", "The remaining notes are on the crystal's structure and ground state.", "Without spin–orbit coupling, a narrow gap in r²SCAN of a compound of Sb, Te, Hg or Tl can be too wide as well as too narrow."]}, "run_times": {"this_property": ["Our DFT code, r²SCAN single point (8 atoms, 48 k-points): 6 s on 4 vCPUs (AMD EPYC 9R45).", "Our DFT code, HSE06 single point with band energies (8 atoms, 75 k-points, bands at 2 k-points): 1.7 min on 16 vCPUs (AMD EPYC).", "Our DFT code, r²SCAN single point with band energies (8 atoms, 5×5×5 k-mesh, bands at 4 k-points): 13 s on 4 vCPUs (Intel Xeon 6975P-C).", "Our DFT code, r²SCAN DFPT Γ-point phonons, permittivity and Born charges with their ground state (8 atoms, 128 k-points, 432-point k-mesh for the density and further k-points of its own for the field's response): 4.8 min on 16 vCPUs (AMD EPYC).", "pydefect, finite-size charge corrections, 26 runs: 1 to 3 s each on 4 vCPUs, summing to 58 s.", "Its runs, timed or not, include those on the perfect crystal, and the semilocal search for the defect's structures."]}}